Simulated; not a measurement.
{"material": "amorphous SiO₂/largely crystalline HfO₂ with an oxide layer of 75% Pb and 25% Ta", "family": "dipole layers between amorphous silica and largely crystalline hafnia", "design": {"dopant": "Pb", "codopant": "Ta", "share": 25}, "added_cations_1e14_per_cm2": {"Pb": 5.44, "Ta": 1.81}, "method": "Learned potentials made this structure. NEP89 quenched the two films, and PET-MAD relaxed them, and then, with every mass set to 25 u, melted the middle of the stack at 5000 K, held it at 3200 K for 4.5 ps, cooled it to 1400 K in 9 ps and then to 100 K, and relaxed it. r²SCAN at 500 eV (PAW, Γ point, dipole correction) then relaxed it for up to 12 steps, towards 0.12 eV/Å. Atoms tagged 0 stayed where the potentials put them, and those tagged 2 moved as one body. The undoped stacks' and crystalline oxides' values were calculated beforehand in the DFT code, with the same PAW files. A threshold shift is the vacuum step of a blank, which is the same stack with a layer of HfO₂, less this stack's.", "check_against_measurements": "This method missed its check: for six elements, differences between mean shifts were 0.32 V off, where 0.25 was allowed and predicting no change gives 0.44. That supports a large change's direction, and not its size. The other quantities are unchecked. No measured shift was compared for Pb.", "limits": "There is no silicon channel, gate metal or fixed charge, and the layer was put at the interface by hand. The potentials have no explicit long-range electrostatics. PET-MAD's energies favour large dipoles more than r²SCAN's do, so it probably exaggerates differences between layers. The slab's free faces can set its gap. The melt's height is fixed by an assumed volume for each oxide, which the added thickness mostly repeats.", "note": "This is one small glass. Its step scatters from glass to glass by 0.6 to 1.2 V, depending on the layer, so only the mean of many is a prediction. A state's shares are as the DFT code divides it among the atoms, and another division would give other shares.", "zero_of_the_shifts": "The blank only adds HfO₂ to HfO₂, which should shift nothing, yet its vacuum step lies 0.26 ± 0.05 V from that of the stack with no layer, for an unknown cause. So the zero of these shifts is unsure by about that much, and those from the blank were mostly more negative than the measured ones.", "threshold_shift_of_all_cells_V": {"mean": -0.718, "standard_error": 0.073, "cells": 128, "mean_from_the_stack_with_no_layer": -0.453}, "r2SCAN": {"vacuum_step_hafnia_less_silica_eV": -1.736, "slab_gap_eV": 3.564, "highest_filled_state_shares": {"O": 0.94, "Si": 0.04, "Hf": 0.0, "Pb": 0.02, "Ta": 0.0}, "lowest_empty_state_shares": {"O": 0.38, "Si": 0.01, "Hf": 0.02, "Pb": 0.56, "Ta": 0.02}, "threshold_shift_V": 0.385, "largest_force_left_eV_per_angstrom": 0.085, "dopants": {"Pb": {"effective_coordination_number": 3.33, "oxygen_bond_angstrom": 2.324, "share_of_its_oxygens_on_Si": 0.44, "share_of_its_oxygens_on_Hf": 0.39}, "Ta": {"effective_coordination_number": 4.42, "oxygen_bond_angstrom": 1.911, "share_of_its_oxygens_on_Si": 0.3, "share_of_its_oxygens_on_Hf": 0.4}}, "Si_O_Si_bridges": 42, "oxygens_on_one_Si": 12, "O_O_bonds": 0}, "structure_from_the_learned_potentials": {"cell_angstrom": [10.5, 10.5, 30.0], "elements": "O O O O Si O O Si O Si O Si O O O O O Si Si O O Si Si Si O Si O O O Si O O O Si Si O O O Si O Si O O Si O Si O O Si O O O O O Si O O O O O O Si O Si Si O O O Si O O Si O O Hf O O O O O Hf O Hf Hf O O O Hf Hf O Hf Hf O O Hf Hf O O O O O O O O O Hf O O Hf Hf O O O O O O O Hf O O O Hf Hf Hf O Hf Hf O O O Hf O O O Hf O O O Hf O Hf O Hf O Pb Pb O Pb O O O Pb Ta O O Ta O Pb O Pb O O O", "tags": "1110101011001110101010100111111101010000011100000000000110011100111100011122121222121121222221111111221212212122121121211121112222122112211121221111111111111111111", "positions_angstrom": [[1.578, 7.039, 9.858], [7.667, 8.069, 10.016], [8.621, 0.587, 14.072], [5.884, 2.443, 5.748], [0.232, 10.181, 11.522], [0.564, 1.267, 5.663], [9.74, 3.912, 11.222], [8.22, 1.629, 8.548], [8.974, 5.926, 9.45], [2.785, 6.094, 10.387], [4.979, 0.571, 7.513], [3.121, 4.092, 7.931], [6.973, 10.083, 12.145], [9.598, 9.349, 12.304], [1.552, 4.78, 16.225], [8.508, 2.124, 5.508], [0.66, 4.762, 13.776], [9.2, 8.319, 6.125], [1.493, 8.543, 9.233], [8.0, 7.351, 5.519], [5.715, 0.871, 10.142], [5.835, 0.018, 8.766], [8.255, 9.793, 13.155], [1.862, 1.843, 9.025], [3.276, 1.653, 5.879], [4.216, 8.091, 9.16], [8.387, 1.997, 10.089], [3.124, 4.886, 9.369], [10.165, 1.248, 11.844], [0.985, 5.978, 12.739], [7.743, 5.556, 11.826], [0.423, 9.51, 10.016], [7.012, 6.582, 7.796], [9.108, 5.454, 11.008], [3.934, 6.487, 6.418], [3.005, 9.125, 9.434], [9.583, 1.3, 7.745], [5.411, 6.386, 5.723], [4.66, 1.943, 6.698], [0.157, 7.94, 5.476], [6.974, 6.236, 6.195], [1.746, 10.278, 12.09], [2.854, 1.508, 10.262], [9.801, 2.394, 10.741], [1.915, 0.639, 7.934], [9.534, 1.0, 6.141], [1.792, 3.168, 8.063], [2.84, 7.321, 5.558], [8.152, 7.243, 8.756], [7.395, 0.229, 8.36], [2.162, 9.77, 5.673], [4.149, 7.168, 7.859], [7.429, 4.682, 5.877], [3.195, 5.057, 6.643], [1.643, 8.293, 6.056], [2.367, 5.693, 11.9], [4.165, 7.018, 10.408], [9.048, 9.944, 5.874], [7.467, 2.858, 7.79], [10.284, 6.33, 11.744], [2.662, 5.848, 18.437], [5.836, 0.732, 11.766], [4.41, 3.12, 7.787], [1.981, 0.748, 6.288], [2.878, 0.968, 11.843], [0.445, 2.096, 9.7], [5.52, 8.978, 9.034], [2.542, 2.182, 12.838], [7.337, 3.072, 6.182], [9.196, 7.953, 7.728], [1.437, 8.235, 7.653], [2.409, 4.458, 17.544], [5.7, 6.299, 18.844], [0.482, 8.647, 20.816], [2.207, 0.515, 24.096], [0.455, 6.914, 24.52], [4.2, 0.627, 17.124], [2.211, 9.762, 22.512], [7.402, 8.584, 20.697], [5.708, 9.769, 22.508], [9.206, 0.516, 24.094], [5.708, 7.242, 22.709], [9.218, 10.01, 20.402], [5.707, 0.519, 24.093], [3.646, 3.464, 17.418], [7.486, 0.654, 20.814], [5.707, 1.992, 22.703], [7.514, 2.113, 19.373], [7.459, 8.356, 22.992], [7.458, 4.474, 24.465], [5.707, 5.768, 24.097], [0.459, 3.101, 22.994], [3.959, 4.473, 24.469], [5.996, 0.815, 18.792], [7.551, 7.341, 19.047], [0.3, 1.96, 18.784], [7.253, 8.321, 17.178], [3.955, 8.608, 20.89], [1.442, 3.727, 18.65], [9.146, 6.018, 15.5], [0.458, 4.471, 24.465], [9.208, 7.237, 22.699], [8.981, 0.792, 18.72], [7.461, 6.916, 24.519], [9.203, 6.187, 18.758], [7.458, 3.106, 22.991], [2.208, 7.234, 22.706], [0.411, 0.649, 20.423], [3.956, 8.354, 22.996], [9.287, 4.767, 20.343], [7.458, 9.724, 24.467], [0.456, 9.721, 24.463], [5.323, 8.862, 18.786], [2.208, 1.984, 22.704], [3.841, 3.338, 20.586], [7.49, 5.836, 20.541], [3.956, 6.914, 24.524], [5.722, 4.778, 20.351], [9.209, 1.988, 22.704], [0.601, 5.961, 20.379], [3.924, 5.897, 20.693], [2.17, 4.627, 20.441], [3.957, 3.105, 22.994], [3.967, 7.32, 19.282], [2.256, 1.052, 18.82], [2.222, 10.087, 20.378], [2.207, 5.765, 24.098], [5.707, 4.52, 22.51], [3.957, 1.664, 24.52], [3.959, 9.723, 24.469], [4.211, 1.988, 18.777], [7.457, 1.666, 24.518], [9.205, 9.765, 22.509], [0.43, 1.326, 16.912], [5.718, 10.038, 20.449], [9.209, 4.514, 22.508], [0.458, 1.663, 24.523], [0.474, 3.414, 20.906], [0.398, 7.449, 18.994], [5.893, 3.336, 18.924], [9.207, 5.767, 24.092], [6.951, 0.477, 16.185], [0.459, 8.351, 22.991], [2.21, 4.513, 22.513], [0.8, 2.531, 14.043], [2.176, 10.273, 16.715], [9.147, 3.333, 18.909], [9.054, 10.104, 16.399], [7.87, 8.51, 14.044], [9.308, 8.685, 18.875], [0.669, 7.391, 16.92], [6.528, 7.37, 11.737], [0.432, 6.201, 15.486], [2.26, 8.632, 18.871], [4.85, 8.775, 15.845], [5.691, 9.82, 17.015], [7.489, 3.392, 20.924], [7.221, 2.277, 14.483], [4.31, 0.259, 12.146], [6.974, 6.984, 15.327], [4.034, 0.642, 20.478], [1.08, 7.141, 13.928], [6.224, 2.031, 12.608]]}, "structure_after_r2SCAN": {"cell_angstrom": [10.5, 10.5, 30.0], "elements": "O O O O Si O O Si O Si O Si O O O O O Si Si O O Si Si Si O Si O O O Si O O O Si Si O O O Si O Si O O Si O Si O O Si O O O O O Si O O O O O O Si O Si Si O O O Si O O Si O O Hf O O O O O Hf O Hf Hf O O O Hf Hf O Hf Hf O O Hf Hf O O O O O O O O O Hf O O Hf Hf O O O O O O O Hf O O O Hf Hf Hf O Hf Hf O O O Hf O O O Hf O O O Hf O Hf O Hf O Pb Pb O Pb O O O Pb Ta O O Ta O Pb O Pb O O O", "tags": "1110101011001110101010100111111101010000011100000000000110011100111100011122121222121121222221111111221212212122121121211121112222122112211121221111111111111111111", "positions_angstrom": [[1.599, 7.043, 9.858], [7.663, 8.081, 10.007], [8.694, 0.446, 14.066], [5.884, 2.443, 5.748], [0.234, 10.164, 11.475], [0.564, 1.267, 5.663], [9.706, 3.902, 11.196], [8.22, 1.629, 8.548], [8.962, 5.932, 9.462], [2.808, 6.091, 10.364], [4.979, 0.571, 7.513], [3.121, 4.092, 7.931], [6.983, 9.98, 12.168], [9.631, 9.287, 12.242], [1.572, 4.338, 16.075], [8.508, 2.124, 5.508], [0.692, 4.556, 13.632], [9.2, 8.319, 6.125], [1.502, 8.544, 9.222], [8.0, 7.351, 5.519], [5.743, 0.84, 10.168], [5.835, 0.018, 8.766], [8.304, 9.681, 13.125], [1.862, 1.843, 9.025], [3.276, 1.653, 5.879], [4.215, 8.1, 9.149], [8.388, 1.975, 10.091], [3.148, 4.885, 9.356], [10.157, 1.216, 11.835], [1.027, 5.845, 12.694], [7.77, 5.596, 11.863], [0.418, 9.514, 9.967], [7.012, 6.582, 7.796], [9.114, 5.454, 11.015], [3.934, 6.487, 6.418], [3.008, 9.132, 9.434], [9.583, 1.3, 7.745], [5.411, 6.386, 5.723], [4.66, 1.943, 6.698], [0.157, 7.94, 5.476], [6.974, 6.236, 6.195], [1.752, 10.247, 12.036], [2.876, 1.498, 10.245], [9.796, 2.382, 10.744], [1.915, 0.639, 7.934], [9.534, 1.0, 6.141], [1.792, 3.168, 8.063], [2.84, 7.321, 5.558], [8.152, 7.243, 8.756], [7.395, 0.229, 8.36], [2.162, 9.77, 5.673], [4.149, 7.168, 7.859], [7.429, 4.682, 5.877], [3.195, 5.057, 6.643], [1.643, 8.293, 6.056], [2.411, 5.625, 11.859], [4.178, 7.026, 10.397], [9.048, 9.944, 5.874], [7.467, 2.858, 7.79], [10.329, 6.288, 11.733], [2.756, 5.336, 18.284], [5.856, 0.648, 11.785], [4.41, 3.12, 7.787], [1.981, 0.748, 6.288], [2.909, 0.92, 11.806], [0.458, 2.096, 9.722], [5.521, 8.978, 9.023], [2.598, 2.106, 12.834], [7.337, 3.072, 6.182], [9.196, 7.953, 7.728], [1.437, 8.235, 7.653], [2.434, 3.973, 17.388], [5.748, 5.834, 18.714], [0.519, 8.178, 20.678], [2.251, 0.042, 23.942], [0.499, 6.441, 24.366], [4.219, 0.11, 17.012], [2.255, 9.289, 22.358], [7.427, 8.111, 20.534], [5.752, 9.296, 22.354], [9.25, 0.043, 23.94], [5.752, 6.769, 22.555], [9.251, 9.551, 20.253], [5.751, 0.046, 23.938], [3.644, 2.945, 17.247], [7.525, 0.191, 20.675], [5.751, 1.519, 22.548], [7.553, 1.642, 19.229], [7.503, 7.883, 22.838], [7.502, 4.0, 24.311], [5.751, 5.295, 23.943], [0.503, 2.628, 22.84], [4.003, 4.0, 24.315], [6.043, 0.341, 18.644], [7.608, 6.862, 18.894], [0.341, 1.48, 18.634], [7.276, 7.867, 17.039], [4.015, 8.139, 20.745], [1.455, 3.266, 18.493], [9.189, 5.695, 15.397], [0.502, 3.998, 24.311], [9.252, 6.764, 22.545], [9.023, 0.323, 18.577], [7.505, 6.443, 24.365], [9.264, 5.712, 18.624], [7.502, 2.633, 22.837], [2.252, 6.761, 22.552], [0.449, 0.168, 20.278], [4.0, 7.881, 22.842], [9.344, 4.285, 20.186], [7.502, 9.251, 24.313], [0.5, 9.248, 24.309], [5.312, 8.399, 18.612], [2.252, 1.512, 22.55], [3.882, 2.864, 20.431], [7.544, 5.366, 20.383], [4.0, 6.441, 24.37], [5.769, 4.313, 20.195], [9.253, 1.514, 22.55], [0.667, 5.48, 20.242], [3.965, 5.429, 20.563], [2.224, 4.14, 20.287], [4.001, 2.632, 22.84], [4.006, 6.839, 19.143], [2.292, 0.58, 18.694], [2.272, 9.626, 20.234], [2.251, 5.292, 23.943], [5.751, 4.047, 22.356], [4.001, 1.192, 24.366], [4.003, 9.25, 24.315], [4.25, 1.499, 18.623], [7.5, 1.193, 24.364], [9.249, 9.292, 22.355], [0.49, 0.864, 16.768], [5.758, 9.56, 20.288], [9.252, 4.041, 22.354], [0.501, 1.19, 24.369], [0.522, 2.933, 20.752], [0.436, 6.994, 18.901], [5.93, 2.87, 18.771], [9.251, 5.294, 23.937], [6.955, 0.04, 16.055], [0.502, 7.878, 22.837], [2.254, 4.04, 22.359], [0.852, 2.323, 14.058], [2.196, 9.765, 16.54], [9.19, 2.862, 18.759], [9.073, 9.65, 16.235], [7.978, 8.384, 14.027], [9.341, 8.212, 18.739], [0.756, 6.978, 16.853], [6.489, 7.359, 11.685], [0.48, 5.837, 15.398], [2.302, 8.158, 18.75], [4.933, 8.333, 15.596], [5.718, 9.334, 16.84], [7.532, 2.925, 20.77], [7.188, 2.006, 14.612], [4.322, 0.169, 12.123], [7.055, 6.647, 15.06], [4.085, 0.175, 20.332], [1.145, 6.927, 13.95], [6.25, 1.908, 12.685]]}, "run_times": ["melt and quench of 2 cells with the learned potential PET-MAD, 64 runs (163 atoms): 2,686 to 6,185 s each on 4 vCPUs (AMD EPYC).", "r²SCAN relaxation, 128 runs (163 atoms): 104 to 767 s each on 16 vCPUs (AMD EPYC, Intel Xeon).", "HSE06 single point, 4 runs (163 atoms): 394 to 766 s each on 16 vCPUs (AMD EPYC, Intel Xeon)."]}